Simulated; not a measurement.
{"formula": "HgCdTe2", "space_group": "P3m1", "property": "thermal expansion", "method": {"name": "the quasi-harmonic approximation to first order (Grüneisen's relation), by finite displacements in r²SCAN+rVV10", "program": "The DFT code for the forces and stresses, with our own scripts for the phonons and their sums", "known_error": "In our test of r²SCAN on 31 insulators without moments, mostly simple and all bonded in three dimensions, the mean coefficient near 300 K was typically 9% from the measured one, and nine in ten were within 20%, while the seven whose axes were compared, all uniaxial, were typically 1 × 10⁻⁶/K off along an axis and 4 at worst, which a crystal that expands more may exceed."}, "notes": ["The phonons are frozen waves at 17 special wavevectors, in supercells of up to 24 atoms, with the crystal pulled and pushed by up to 0.8%.", "The modes and the stiffness are kept as at 0 K, so above 300 K a real crystal's coefficient usually rises further than these do.", "The full quasi-harmonic approximation, which lets the crystal soften as it swells and here, as a simplification, takes each frequency as a straight line in the strain, is no surer than the first order.", "The listed modes are at the volume of 0 K, and their Grüneisen parameters are for pressure from all sides. A single mode's is less sure than a group's, above all at a low frequency.", "Left out are defects, melting and other changes of phase, and any anharmonicity beyond the modes' shift with strain.", "A mean coefficient is over the directions, and at one temperature unless a range is named. The bulk moduli are Reuss's bound. Those at 0 and 300 K are the static lattice's at those temperatures' volumes, so they have only the softening that comes from swelling. The modes are grouped by frequency, and their Grüneisen parameters are weighted by heat capacity. Those, the thermal pressures and any compliances are at the volume of 0 K with zero-point motion, and the mean coefficient is the thermal pressure over three times the modulus there.", "Wavevectors q are in the reciprocal axes of the conventional cell.", "The values leave out spin–orbit coupling.", "The remaining notes are on the crystal's structure and ground state.", "With spin–orbit coupling a gap in r²SCAN+rVV10 is usually too narrow, so it needn't be nearer the real one than the gap without."], "caution": "The crystal's structure or ground state is in some doubt; see the notes after the results.", "values": {"mean_linear_expansion_at_300_K_1e-6_per_K": 3.7, "expansion_by_axis_at_300_K_1e-6_per_K": {"a": 3.2, "b": 3.2, "c": 4.8}, "thermal_pressure_by_axis_at_300_K_MPa_per_K": {"a": 0.44, "b": 0.44, "c": 0.53}, "compliances_at_0_K_per_TPa": {"S11 + S12": 13.5, "S13": -5.33, "S33": 18.1}, "mean_linear_expansion_by_temperature_1e-6_per_K": {"100 K": 1.5, "200 K": 3.3, "300 K": 3.7, "400 K": 3.9, "500 K": 3.9, "700 K": 4.0, "1000 K": 4.0, "1300 K": 4.0}, "mean_linear_expansion_from_300_to_1000_K_1e-6_per_K": 3.9, "fully_quasi_harmonic_expansion_at_300_K_1e-6_per_K": 3.9, "mean_gruneisen_parameter_at_300_K": 0.4, "mean_frequency_by_third_of_the_modes_cm-1": {"lowest": 28, "middle": 104, "highest": 143}, "gruneisen_parameter_by_third_of_the_modes": {"lowest": -2.1, "middle": 1.6, "highest": 1.9}, "part_of_mean_expansion_by_third_of_the_modes_1e-6_per_K": {"lowest": -6.6, "middle": 4.8, "highest": 5.6}, "thermal_pressure_at_300_K_MPa_per_K": 0.47, "zero_point_swelling_percent_of_volume": 0.26, "volume_at_300_K_Å3_per_atom": 34.84, "density_at_300_K_g_per_cm3": 6.77, "static_bulk_modulus_GPa": 43, "bulk_modulus_at_0_K_GPa": 42, "bulk_modulus_at_300_K_GPa": 42, "heat_capacity_at_constant_pressure_at_300_K_J_per_K_mol_atoms": 24.5, "specific_heat_at_300_K_J_per_g_K": 0.172, "calculated_wavevectors": [{"at": "q = (0, 0, 1/6)", "percent_of_zone": 1.9, "modes_as_cm-1_and_gruneisen_parameter": [[9, -1.2], [9, -1.2], [21, -4.3], [21, -4.3], [24, 1.4], [88, 1.0], [112, 2.2], [112, 2.2], [135, 1.8], [143, 1.9], [143, 1.9], [151, 1.8]]}, {"at": "A", "percent_of_zone": 0.9, "modes_as_cm-1_and_gruneisen_parameter": [[18, -2.2], [18, -2.2], [23, -2.2], [23, -2.2], [58, 1.2], [73, 1.2], [112, 2.3], [112, 2.3], [135, 1.6], [142, 1.9], [142, 1.9], [155, 1.5]]}, {"at": "q = (1/6, 0, 1/6)", "percent_of_zone": 5.6, "modes_as_cm-1_and_gruneisen_parameter": [[17, -2.1], [20, -0.9], [26, -2.8], [32, -0.7], [47, 1.0], [85, 1.3], [116, 2.2], [121, 2.0], [133, 1.7], [141, 1.9], [143, 1.9], [156, 1.6]]}, {"at": "q = (1/6, 0, 1/2)", "percent_of_zone": 5.6, "modes_as_cm-1_and_gruneisen_parameter": [[21, -1.9], [27, -0.5], [28, -1.8], [35, -0.6], [63, 1.2], [75, 1.3], [116, 2.2], [121, 2.1], [134, 1.6], [143, 1.9], [143, 1.9], [155, 1.5]]}, {"at": "q = (0, 1/6, 1/6)", "percent_of_zone": 5.6, "modes_as_cm-1_and_gruneisen_parameter": [[17, -2.0], [19, -1.1], [26, -2.9], [33, -0.7], [46, 1.1], [85, 1.3], [116, 2.2], [121, 2.0], [133, 1.7], [142, 1.9], [143, 1.9], [155, 1.6]]}, {"at": "q = (1/3, 0, 1/6)", "percent_of_zone": 5.6, "modes_as_cm-1_and_gruneisen_parameter": [[18, -4.8], [25, -1.5], [29, -3.3], [35, -1.1], [75, 1.1], [96, 1.4], [123, 2.1], [124, 1.8], [134, 1.9], [138, 1.8], [145, 2.0], [155, 1.7]]}, {"at": "q = (1/3, 0, 1/2)", "percent_of_zone": 5.6, "modes_as_cm-1_and_gruneisen_parameter": [[20, -3.5], [24, -2.2], [32, -2.6], [32, -1.7], [81, 1.2], [94, 1.2], [123, 2.1], [126, 2.0], [133, 1.6], [143, 2.0], [145, 2.0], [151, 1.6]]}, {"at": "q = (0, 1/3, 1/6)", "percent_of_zone": 5.6, "modes_as_cm-1_and_gruneisen_parameter": [[17, -4.9], [23, -1.9], [29, -3.3], [38, -0.9], [74, 1.1], [95, 1.4], [123, 2.1], [124, 1.8], [135, 1.9], [140, 1.7], [145, 2.0], [153, 1.8]]}, {"at": "q = (1/2, 0, 1/6)", "percent_of_zone": 5.6, "modes_as_cm-1_and_gruneisen_parameter": [[16, -7.9], [25, -1.8], [29, -4.2], [36, -1.3], [85, 1.1], [103, 1.3], [125, 2.1], [125, 1.6], [136, 1.8], [137, 1.9], [147, 2.0], [151, 1.9]]}, {"at": "L", "percent_of_zone": 2.8, "modes_as_cm-1_and_gruneisen_parameter": [[18, -5.5], [19, -5.4], [29, -3.1], [32, -3.3], [89, 1.2], [106, 1.1], [125, 2.1], [127, 1.9], [134, 1.7], [144, 1.9], [145, 1.9], [146, 2.0]]}, {"at": "q = (1/6, 1/6, 1/6)", "percent_of_zone": 11.1, "modes_as_cm-1_and_gruneisen_parameter": [[22, -2.0], [24, -1.3], [34, -1.3], [37, -1.2], [66, 1.1], [91, 1.4], [121, 1.9], [125, 2.0], [134, 1.8], [139, 1.8], [146, 2.0], [155, 1.7]]}, {"at": "q = (1/6, 1/6, 1/2)", "percent_of_zone": 5.6, "modes_as_cm-1_and_gruneisen_parameter": [[24, -1.6], [26, -1.3], [33, -1.4], [38, -1.2], [75, 1.2], [86, 1.3], [121, 2.1], [126, 2.0], [134, 1.6], [142, 2.0], [145, 1.9], [153, 1.5]]}, {"at": "q = (1/3, 1/6, 1/6)", "percent_of_zone": 11.1, "modes_as_cm-1_and_gruneisen_parameter": [[22, -2.5], [26, -1.6], [36, -1.4], [40, -1.5], [82, 1.2], [100, 1.4], [122, 1.7], [130, 1.8], [135, 1.9], [137, 1.9], [148, 2.0], [153, 1.9]]}, {"at": "q = (1/3, 1/6, 1/2)", "percent_of_zone": 11.1, "modes_as_cm-1_and_gruneisen_parameter": [[19, -5.3], [25, -1.7], [28, -3.1], [42, -1.4], [86, 1.2], [102, 1.1], [124, 2.0], [128, 1.7], [135, 1.8], [142, 2.0], [144, 1.9], [151, 1.9]]}, {"at": "q = (1/6, 1/3, 1/6)", "percent_of_zone": 11.1, "modes_as_cm-1_and_gruneisen_parameter": [[23, -2.4], [25, -1.8], [36, -1.4], [41, -1.4], [81, 1.2], [100, 1.4], [122, 1.7], [130, 1.9], [136, 1.8], [137, 1.9], [148, 2.0], [152, 1.9]]}, {"at": "q = (1/3, 1/3, 1/6)", "percent_of_zone": 3.7, "modes_as_cm-1_and_gruneisen_parameter": [[25, -1.6], [26, -1.6], [37, -1.3], [47, -1.1], [85, 1.4], [101, 1.4], [123, 1.6], [127, 1.6], [136, 2.1], [139, 1.9], [147, 2.0], [155, 1.9]]}, {"at": "H", "percent_of_zone": 1.9, "modes_as_cm-1_and_gruneisen_parameter": [[17, -7.5], [26, -4.0], [27, -1.1], [48, -1.0], [89, 1.2], [106, 1.2], [124, 1.9], [128, 1.6], [136, 1.9], [139, 1.9], [142, 2.1], [154, 1.9]]}]}, "structure": {"cell": {"a": 4.606, "c": 7.556}, "sites": [["Hg", "1a", 0, 0, 0], ["Cd", "1b", "1/3", "2/3", 0.4985], ["Te", "1a", 0, 0, 0.3747], ["Te", "1b", "1/3", "2/3", 0.8731]], "relaxed_in": "r²SCAN+rVV10", "starting_structure": "a calculated one from the Open Quantum Materials Database"}, "ground_state": {"method": "r²SCAN+rVV10", "program": "dft", "energy_above_hull_meV_per_atom": 9, "magnetic_order": "none"}, "notes_on_the_results": {"notes": ["As a check, a set that samples the zone more coarsely (8 special wavevectors, in supercells of up to 24 atoms) gives a mean coefficient of 3.9 × 10⁻⁶/K and a mean Grüneisen parameter of 0.42, both at 300 K. Along an axis the two sets' coefficients differ by up to 0.3 × 10⁻⁶/K. Both sets were chosen by the learned potentials PET-OMAD and PET-MAD, which give 10.3 and −0.7 × 10⁻⁶/K for the mean coefficient at 300 K, on structures that the potentials relaxed and DFT didn't.", "In the coarser set of wavevectors, the Grüneisen parameters of the groups of modes differ by up to 0.04, and their mean frequencies by up to 2%.", "Modes with a negative Grüneisen parameter, which stiffen as the crystal swells, take 6.7 × 10⁻⁶/K from the mean coefficient, which is 64% of what the rest adds. In the coarser set that share is 63%. They lie at 25 cm⁻¹ on average, with 46% of their kinetic energy on Hg.", "In DFT the crystal has no imaginary mode at the wavevectors that were calculated for these numbers, near the volume that zero-point motion gives it. The electrons are smeared by 0.25 eV, which can hide an instability that comes from states near the Fermi level. The crystal is stable throughout the zone in the learned potentials PET-OMAD, PET-MAD and PET-OMat, on structures that the potentials relaxed and DFT didn't.", "A separate calculation of its harmonic spectrum, by frozen waves, found no imaginary mode at its own wavevectors.", "The remaining notes are on the crystal's structure and ground state.", "In r²SCAN+rVV10, a gap as narrow as this crystal's is often half the real one, or less."]}, "run_times": {"this_property": ["The learned potential PET-OMAD, relaxation, and quasi-harmonic phonons in supercells (4-atom unit cell): 62 s on 4 vCPUs (AMD EPYC).", "The learned potential PET-MAD, relaxation, and quasi-harmonic phonons in supercells (4-atom unit cell): 83 s on 4 vCPUs (AMD EPYC).", "The learned potential PET-OMat, relaxation, and quasi-harmonic phonons in supercells (4-atom unit cell): 62 s on 4 vCPUs (AMD EPYC).", "r²SCAN+rVV10 single point, 48 runs: from 35 s (8 atoms, 90 k-points) to 53 s (4 atoms, 1,352 k-points) on 4 vCPUs (AMD EPYC), summing to 35 min.", "r²SCAN+rVV10 single point, 632 runs: from 11 s (8 atoms, 112 k-points) to 87 s (24 atoms, 60 k-points) on 16 vCPUs (AMD EPYC), summing to 7.1 h.", "Together these used 116 vCPU-hours."]}}